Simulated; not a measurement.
{"formula": "ZnMnIn2O6", "space_group": "R3", "property": "magnetic ordering temperature, exchange couplings and magnons", "method": {"name": "r²SCAN+U (U = 1.7 eV on Mn) fit to collinear orders' energies, with a classical Monte Carlo", "program": "The DFT code and UppASD 6.0.2", "known_error": "On oxides and fluorides with a U it was mostly too low, and came within a quarter of the measured ordering temperature for 7 of 9 in our first test but only 1 of 11 in a second, where it gave 0.1 to 2 times the measured one, and it was far too high for a ferromagnetic iodide."}, "notes": ["The couplings are from the energies of collinear orders, with the relaxed crystal held. 18 runs were made, in cells of up to 40 atoms. The k-meshes have 24 to 49 points.", "The Curie–Weiss temperature is much rougher than an ordering temperature, and can have the wrong sign where couplings compete.", "A coupling's neighbours are the number of such pairs that an atom of its first site has, on average.", "With the same couplings, quantum spins S would have mean-field and Curie–Weiss temperatures (S + 1)/S times as large as these classical ones.", "With a U the couplings and magnons may still be too strong. Classical spins order too low, which can hide that in the temperature.", "The remaining notes are on the crystal's structure and ground state.", "In our tests on oxides, the gap in r²SCAN with a U missed measured ones by 0.5 eV on average, and was about as often too wide as too narrow.", "r²SCAN+U can choose the wrong magnetic order, or give one to a crystal that really has none."], "structure": {"cell": {"a": 5.267, "c": 13.866}, "sites": [["Zn", "3a", 0, 0, 0], ["Mn", "3a", 0, 0, 0.4836], ["In", "3a", 0, 0, 0.2723], ["In", "3a", 0, 0, 0.7801], ["O", "9b", 0.0036, 0.6225, 0.2207], ["O", "9b", 0.0599, 0.3712, 0.0605]], "relaxed_in": "r²SCAN+U (U = 1.7 eV on Mn)", "starting_structure": "a calculated one from the Alexandria database"}, "values": {"curie_temperature_K": 7.5, "mean_field_temperature_K": 12, "curie_weiss_temperature_K": 12, "model_keeps_the_order": true, "magnon_bandwidth_meV": 5.1, "spin_wave_stiffness_meV_Å2": 4.7, "exchange_stiffness_pJ_per_m": 0.05, "mean_spins_with_what_they_induce_μB": {"Mn": 3.0}, "chief_couplings": [{"pair": "Mn–Mn", "distance_Å": 5.27, "neighbours": 6, "J_meV": -0.11}, {"pair": "Mn–Mn", "distance_Å": 5.53, "neighbours": 6, "J_meV": 0.63}, {"pair": "Mn–Mn", "distance_Å": 7.64, "neighbours": 6, "J_meV": 0.02}, {"pair": "Mn–Mn", "distance_Å": 9.12, "neighbours": 6, "J_meV": -0.01}, {"pair": "Mn–Mn", "distance_Å": 9.28, "neighbours": 6, "J_meV": -0.02}, {"pair": "Mn–Mn", "distance_Å": 9.28, "neighbours": 6, "J_meV": 0.01}]}, "ground_state": {"method": "r²SCAN+U", "program": "dft", "energy_above_hull_meV_per_atom": 50, "magnetic_order": "ferromagnetic"}, "notes_on_the_results": {"notes": ["They are fitted to E = −Σ J e·e over pairs of unit vectors, so a positive J favours parallel spins. There are 6 couplings, out to 9.3 Å, which take in those of longer bonds. The fit misses the energies by 0.01 meV per spin, where those energies span 3.8 meV per spin.", "All of one atom's couplings add up to: Mn +3.09 meV.", "In the model this order is stable against every small turn, so no spiral, canting or other order lies lower.", "The magnons are from linear spin-wave theory without anisotropy. Their stiffness is the geometric mean of three principal values that run from 1.9 to 27 meV Å²."]}, "run_times": {"this_property": ["r²SCAN+U single point, 2 runs (20 atoms, 49 k-points, spin-polarised): 14 to 16 s each on 4 vCPUs (AMD EPYC).", "r²SCAN+U single point, 16 runs (spin-polarised): from 12 s (20 atoms, 48 k-points) to 39 s (40 atoms, 24 k-points) on 16 vCPUs (AMD EPYC), summing to 4.9 min.", "UppASD, classical Heisenberg Monte Carlo temperature scan with the model's ground state and spin waves (1 spin and 18 couplings per cell, supercells of some thousands of spins): 27 s on 16 vCPUs (AMD EPYC).", "Together these used 88 vCPU-minutes."]}}